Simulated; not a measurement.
{"material": "amorphous Dy₀.₈Si₀.₂O₁.₆ on GaN", "family": "amorphous insulators on GaN and silicon carbide", "design": {"channel": "GaN", "host": "Dy", "guest": "Si", "share": 0.2, "nitrogen": 0}, "what": "one periodic stack of amorphous Dy₀.₈Si₀.₂O₁.₆ and GaN(0001), with two interfaces", "formula": "Dy32Ga120H18N120O73Si8", "method": "Quenched from the melt with the learned potential PET-MAD, and partly relaxed in r²SCAN (our DFT code) with the channel's inner planes held. The barriers use this stack's line-up, HSE06 edges for the channel, and dielectric-dependent PBE0 edges for the vibrating glass. The channel is two mirrored halves, whose backs are capped with hydrogen and face each other across a gap.", "check_against_measurements": {"summary": "Barriers for holes were compared with 18 photoemission values from three groups, mostly of simple oxides on GaN. A change of insulator within one group's values was 0.63 eV off, against 1.03 eV for predicting no change, but among the metal oxides alone it was hardly better than predicting no change. Barriers for electrons failed the same check (1.6 eV off, no better than no change), and oxynitrides, the interface's own dipole and the other properties are unchecked.", "properties": {"barrier for holes": {"bar": "missed, with an error in a change of 0.63 eV, where 0.5 was allowed and predicting no change gives 1.03", "least_change_taken_as_resolved": "0.65 eV"}}, "failed": {"barrier for electrons": "an error in a change of 1.63 eV, against a bar of 0.50 and 1.60 for predicting no change"}}, "known_limit": "Against 12 measured cases on GaN and SiC, ten of this method's conduction edges were within about 0.8 eV, as often high as low. MgO's was about 3 eV too low, and that of an oxide of Al and Ti 1.5 eV too high. So a change in the barrier for electrons between insulators was no better than predicting none. Where our DFT code holds a lanthanide's 4f shell in the core, it uses pslibrary's PAW files with an added f projector. That projector was set by agreement with VASP, so a repeat in VASP isn't wholly independent.", "caveats": ["The learned potential treated Dy as Y. DFT has Dy with its 4f shell in the core, so the edges leave out any 4f levels.", "By our own rule, a cell is partly crystallised if its cations' strongest Bragg peak is over half a perfect crystal's. Glassy ones have 0.15 to 0.4 of it, and some lie between.", "The hybrid's gaps of these glasses can miss those of real films by about 2 eV either way. Silica's is 9.9 eV against a measured 8.9 (Afanas'ev and Stesmans, 2000), and MgO's barriers on GaN are 2.3 eV for holes and 0.1 for electrons, against a measured 1.2 and 2.8 (Supardan and colleagues, 2019)."], "quench_ps": 13.8, "partly_crystallised": false, "strongest_bragg_peak_of_the_cations": 0.222, "barriers_ev": {"electrons": 1.879, "holes": 1.088}, "r2scan_gap_at_one_k_point_ev": 2.3, "largest_force_left_ev_angstrom": 0.052, "structure_from_learned_potential": {"lattice_angstrom": [[9.567, 5.524, 0.0], [-9.567, 5.524, 0.0], [0.0, 0.0, 46.401]], "sites_fractional": [["Ga", 0.9987, 0.5037, 0.604], ["Ga", 0.1687, 0.8335, 0.6008], ["Ga", 0.9996, 0.0007, 0.5979], ["Ga", 0.1601, 0.3341, 0.6061], ["Ga", 0.3371, 0.6652, 0.6042], ["Ga", 0.3328, 0.1657, 0.6039], ["Ga", 0.4992, 0.4924, 0.6044], ["Ga", 0.6611, 0.8262, 0.6054], ["Ga", 0.4984, 0.0013, 0.6076], ["Ga", 0.6765, 0.3325, 0.6084], ["Ga", 0.8305, 0.6687, 0.6068], ["Ga", 0.8297, 0.1596, 0.6054], ["N", 0.1683, 0.6644, 0.5897], ["N", 0.3349, 0.0007, 0.5902], ["N", 0.165, 0.17, 0.5903], ["N", 0.3316, 0.4958, 0.5913], ["N", 0.4989, 0.8352, 0.5914], ["N", 0.5057, 0.3282, 0.5916], ["N", 0.6636, 0.6625, 0.5907], ["N", 0.8292, 0.9929, 0.5903], ["N", 0.6658, 0.1632, 0.5916], ["N", 0.8338, 0.5049, 0.5916], ["N", 0.9994, 0.8329, 0.5906], ["N", 0.9942, 0.3331, 0.5915], ["Ga", 0.167, 0.6653, 0.5481], ["Ga", 0.3353, 0.0009, 0.5485], ["Ga", 0.1681, 0.1689, 0.548], ["Ga", 0.3334, 0.4996, 0.5491], ["Ga", 0.4998, 0.8344, 0.5493], ["Ga", 0.5022, 0.333, 0.5494], ["Ga", 0.6663, 0.6662, 0.5491], ["Ga", 0.8309, 0.9991, 0.548], ["Ga", 0.6659, 0.1664, 0.5497], ["Ga", 0.8325, 0.5001, 0.5494], ["Ga", 0.999, 0.8314, 0.5478], ["Ga", 0.9991, 0.3332, 0.5492], ["N", 0.0, 0.5, 0.5349], ["N", 0.1667, 0.8333, 0.5349], ["N", 0.0, 0.0, 0.5349], ["N", 0.1667, 0.3333, 0.5349], ["N", 0.3333, 0.6667, 0.5349], ["N", 0.3333, 0.1667, 0.5349], ["N", 0.5, 0.5, 0.5349], ["N", 0.6667, 0.8333, 0.5349], ["N", 0.5, 0.0, 0.5349], ["N", 0.6667, 0.3333, 0.5349], ["N", 0.8333, 0.6667, 0.5349], ["N", 0.8333, 0.1667, 0.5349], ["Ga", 0.0, 0.5, 0.4927], ["Ga", 0.1667, 0.8333, 0.4927], ["Ga", 0.0, 0.0, 0.4927], ["Ga", 0.1667, 0.3333, 0.4927], ["Ga", 0.3333, 0.6667, 0.4927], ["Ga", 0.3333, 0.1667, 0.4927], ["Ga", 0.5, 0.5, 0.4927], ["Ga", 0.6667, 0.8333, 0.4927], ["Ga", 0.5, 0.0, 0.4927], ["Ga", 0.6667, 0.3333, 0.4927], ["Ga", 0.8333, 0.6667, 0.4927], ["Ga", 0.8333, 0.1667, 0.4927], ["N", 0.1667, 0.6667, 0.4789], ["N", 0.3333, 1.0, 0.4789], ["N", 0.1667, 0.1667, 0.4789], ["N", 0.3333, 0.5, 0.4789], ["N", 0.5, 0.8333, 0.4789], ["N", 0.5, 0.3333, 0.4789], ["N", 0.6667, 0.6667, 0.4789], ["N", 0.8333, 1.0, 0.4789], ["N", 0.6667, 0.1667, 0.4789], ["N", 0.8333, 0.5, 0.4789], ["N", 0.0, 0.8333, 0.4789], ["N", 1.0, 0.3333, 0.4789], ["Ga", 0.1667, 0.6667, 0.4368], ["Ga", 0.3333, 1.0, 0.4368], ["Ga", 0.1667, 0.1667, 0.4368], ["Ga", 0.3333, 0.5, 0.4368], ["Ga", 0.5, 0.8333, 0.4368], ["Ga", 0.5, 0.3333, 0.4368], ["Ga", 0.6667, 0.6667, 0.4368], ["Ga", 0.8333, 1.0, 0.4368], ["Ga", 0.6667, 0.1667, 0.4368], ["Ga", 0.8333, 0.5, 0.4368], ["Ga", 0.0, 0.8333, 0.4368], ["Ga", 1.0, 0.3333, 0.4368], ["N", 0.0, 0.5, 0.423], ["N", 0.1667, 0.8333, 0.423], ["N", 0.0, 0.0, 0.423], ["N", 0.1667, 0.3333, 0.423], ["N", 0.3333, 0.6667, 0.423], ["N", 0.3333, 0.1667, 0.423], ["N", 0.5, 0.5, 0.423], ["N", 0.6667, 0.8333, 0.423], ["N", 0.5, 0.0, 0.423], ["N", 0.6667, 0.3333, 0.423], ["N", 0.8333, 0.6667, 0.423], ["N", 0.8333, 0.1667, 0.423], ["Ga", 0.0, 0.5, 0.3808], ["Ga", 0.1667, 0.8333, 0.3808], ["Ga", 0.0, 0.0, 0.3808], ["Ga", 0.1667, 0.3333, 0.3808], ["Ga", 0.3333, 0.6667, 0.3808], ["Ga", 0.3333, 0.1667, 0.3808], ["Ga", 0.5, 0.5, 0.3808], ["Ga", 0.6667, 0.8333, 0.3808], ["Ga", 0.5, 0.0, 0.3808], ["Ga", 0.6667, 0.3333, 0.3808], ["Ga", 0.8333, 0.6667, 0.3808], ["Ga", 0.8333, 0.1667, 0.3808], ["N", 0.1667, 0.6667, 0.367], ["N", 0.3333, 1.0, 0.367], ["N", 0.1667, 0.1667, 0.367], ["N", 0.3333, 0.5, 0.367], ["N", 0.5, 0.8333, 0.367], ["N", 0.5, 0.3333, 0.367], ["N", 0.6667, 0.6667, 0.367], ["N", 0.8333, 1.0, 0.367], ["N", 0.6667, 0.1667, 0.367], ["N", 0.8333, 0.5, 0.367], ["N", 0.0, 0.8333, 0.367], ["N", 1.0, 0.3333, 0.367], ["H", 0.3333, 1.0, 0.345], ["H", 0.1667, 0.1667, 0.345], ["H", 0.3333, 0.5, 0.345], ["H", 0.5, 0.8333, 0.345], ["H", 0.6667, 0.6667, 0.345], ["H", 0.6667, 0.1667, 0.345], ["H", 0.8333, 0.5, 0.345], ["H", 0.0, 0.8333, 0.345], ["H", 1.0, 0.3333, 0.345], ["Ga", 0.0049, 0.5069, 0.0007], ["Ga", 0.1653, 0.836, 0.0004], ["Ga", 0.0022, 0.0037, 0.002], ["Ga", 0.1665, 0.3358, 0.999], ["Ga", 0.3339, 0.6712, 0.9979], ["Ga", 0.3328, 0.1698, 0.9979], ["Ga", 0.5037, 0.5015, 0.0001], ["Ga", 0.6666, 0.8344, 0.0017], ["Ga", 0.5019, 0.0019, 0.0002], ["Ga", 0.6749, 0.3349, 0.9993], ["Ga", 0.835, 0.6685, 0.0043], ["Ga", 0.8308, 0.1645, 0.0027], ["N", 0.1718, 0.6741, 0.014], ["N", 0.3337, 0.0025, 0.0122], ["N", 0.1683, 0.1707, 0.0138], ["N", 0.3354, 0.5035, 0.0125], ["N", 0.499, 0.833, 0.0141], ["N", 0.5039, 0.3344, 0.0127], ["N", 0.666, 0.6681, 0.0147], ["N", 0.8346, 0.9992, 0.015], ["N", 0.6659, 0.1671, 0.0152], ["N", 0.8361, 0.5022, 0.0148], ["N", 0.0033, 0.8378, 0.0155], ["N", 0.9995, 0.3342, 0.0136], ["Ga", 0.168, 0.6679, 0.0559], ["Ga", 0.3336, 0.0008, 0.0552], ["Ga", 0.1677, 0.1679, 0.0558], ["Ga", 0.3336, 0.5008, 0.0551], ["Ga", 0.499, 0.8328, 0.0559], ["Ga", 0.5007, 0.3332, 0.0552], ["Ga", 0.6657, 0.6666, 0.0566], ["Ga", 0.8336, 0.9997, 0.0568], ["Ga", 0.6661, 0.1668, 0.0565], ["Ga", 0.8334, 0.4991, 0.0565], ["Ga", 0.0014, 0.8344, 0.057], ["Ga", 0.0005, 0.3336, 0.0559], ["N", 0.0, 0.5, 0.0698], ["N", 0.1667, 0.8333, 0.0698], ["N", 0.0, 0.0, 0.0698], ["N", 0.1667, 0.3333, 0.0698], ["N", 0.3333, 0.6667, 0.0698], ["N", 0.3333, 0.1667, 0.0698], ["N", 0.5, 0.5, 0.0698], ["N", 0.6667, 0.8333, 0.0698], ["N", 0.5, 0.0, 0.0698], ["N", 0.6667, 0.3333, 0.0698], ["N", 0.8333, 0.6667, 0.0698], ["N", 0.8333, 0.1667, 0.0698], ["Ga", 0.0, 0.5, 0.1119], ["Ga", 0.1667, 0.8333, 0.1119], ["Ga", 0.0, 0.0, 0.1119], ["Ga", 0.1667, 0.3333, 0.1119], ["Ga", 0.3333, 0.6667, 0.1119], ["Ga", 0.3333, 0.1667, 0.1119], ["Ga", 0.5, 0.5, 0.1119], ["Ga", 0.6667, 0.8333, 0.1119], ["Ga", 0.5, 0.0, 0.1119], ["Ga", 0.6667, 0.3333, 0.1119], ["Ga", 0.8333, 0.6667, 0.1119], ["Ga", 0.8333, 0.1667, 0.1119], ["N", 0.1667, 0.6667, 0.1257], ["N", 0.3333, 1.0, 0.1257], ["N", 0.1667, 0.1667, 0.1257], ["N", 0.3333, 0.5, 0.1257], ["N", 0.5, 0.8333, 0.1257], ["N", 0.5, 0.3333, 0.1257], ["N", 0.6667, 0.6667, 0.1257], ["N", 0.8333, 1.0, 0.1257], ["N", 0.6667, 0.1667, 0.1257], ["N", 0.8333, 0.5, 0.1257], ["N", 0.0, 0.8333, 0.1257], ["N", 1.0, 0.3333, 0.1257], ["Ga", 0.1667, 0.6667, 0.1679], ["Ga", 0.3333, 1.0, 0.1679], ["Ga", 0.1667, 0.1667, 0.1679], ["Ga", 0.3333, 0.5, 0.1679], ["Ga", 0.5, 0.8333, 0.1679], ["Ga", 0.5, 0.3333, 0.1679], ["Ga", 0.6667, 0.6667, 0.1679], ["Ga", 0.8333, 1.0, 0.1679], ["Ga", 0.6667, 0.1667, 0.1679], ["Ga", 0.8333, 0.5, 0.1679], ["Ga", 0.0, 0.8333, 0.1679], ["Ga", 1.0, 0.3333, 0.1679], ["N", 0.0, 0.5, 0.1817], ["N", 0.1667, 0.8333, 0.1817], ["N", 0.0, 0.0, 0.1817], ["N", 0.1667, 0.3333, 0.1817], ["N", 0.3333, 0.6667, 0.1817], ["N", 0.3333, 0.1667, 0.1817], ["N", 0.5, 0.5, 0.1817], ["N", 0.6667, 0.8333, 0.1817], ["N", 0.5, 0.0, 0.1817], ["N", 0.6667, 0.3333, 0.1817], ["N", 0.8333, 0.6667, 0.1817], ["N", 0.8333, 0.1667, 0.1817], ["Ga", 0.0, 0.5, 0.2239], ["Ga", 0.1667, 0.8333, 0.2239], ["Ga", 0.0, 0.0, 0.2239], ["Ga", 0.1667, 0.3333, 0.2239], ["Ga", 0.3333, 0.6667, 0.2239], ["Ga", 0.3333, 0.1667, 0.2239], ["Ga", 0.5, 0.5, 0.2239], ["Ga", 0.6667, 0.8333, 0.2239], ["Ga", 0.5, 0.0, 0.2239], ["Ga", 0.6667, 0.3333, 0.2239], ["Ga", 0.8333, 0.6667, 0.2239], ["Ga", 0.8333, 0.1667, 0.2239], ["N", 0.1667, 0.6667, 0.2377], ["N", 0.3333, 1.0, 0.2377], ["N", 0.1667, 0.1667, 0.2377], ["N", 0.3333, 0.5, 0.2377], ["N", 0.5, 0.8333, 0.2377], ["N", 0.5, 0.3333, 0.2377], ["N", 0.6667, 0.6667, 0.2377], ["N", 0.8333, 1.0, 0.2377], ["N", 0.6667, 0.1667, 0.2377], ["N", 0.8333, 0.5, 0.2377], ["N", 0.0, 0.8333, 0.2377], ["N", 1.0, 0.3333, 0.2377], ["H", 0.3333, 1.0, 0.2597], ["H", 0.1667, 0.1667, 0.2597], ["H", 0.3333, 0.5, 0.2597], ["H", 0.5, 0.8333, 0.2597], ["H", 0.6667, 0.6667, 0.2597], ["H", 0.6667, 0.1667, 0.2597], ["H", 0.8333, 0.5, 0.2597], ["H", 0.0, 0.8333, 0.2597], ["H", 1.0, 0.3333, 0.2597], ["O", 0.6331, 0.8043, 0.6441], ["Dy", 0.8663, 0.5246, 0.8801], ["O", 0.735, 0.5313, 0.6949], ["Dy", 0.6465, 0.304, 0.6881], ["O", 0.5794, 0.0685, 0.7649], ["Dy", 0.3003, 0.3165, 0.6692], ["O", 0.8922, 0.4518, 0.8314], ["O", 0.7556, 0.187, 0.6967], ["O", 0.0265, 0.5259, 0.9624], ["O", 0.9105, 0.1089, 0.7518], ["O", 0.9256, 0.7576, 0.7247], ["O", 0.0983, 0.9446, 0.6857], ["Dy", 0.0832, 0.3258, 0.7441], ["O", 0.023, 0.9452, 0.7712], ["O", 0.2976, 0.1479, 0.6422], ["O", 0.988, 0.2207, 0.9126], ["Dy", 0.1762, 0.6964, 0.9299], ["Dy", 0.6592, 0.9798, 0.6711], ["O", 0.026, 0.3522, 0.7917], ["O", 0.1857, 0.719, 0.6873], ["O", 0.3257, 0.6709, 0.9577], ["Si", 0.4802, 0.6119, 0.7689], ["O", 0.0936, 0.4402, 0.7059], ["O", 0.5008, 0.852, 0.708], ["O", 0.6045, 0.2634, 0.7974], ["Si", 0.0065, 0.404, 0.8241], ["O", 0.6273, 0.0967, 0.8613], ["O", 0.0094, 0.9876, 0.9612], ["Dy", 0.6937, 0.694, 0.932], ["O", 0.6833, 0.5143, 0.9087], ["O", 0.5119, 0.6555, 0.903], ["O", 0.6612, 0.3348, 0.7414], ["O", 0.738, 0.3388, 0.6455], ["Si", 0.9645, 0.811, 0.7939], ["Si", 0.5684, 0.2092, 0.7638], ["Dy", 0.9503, 0.3228, 0.6684], ["O", 0.8478, 0.7083, 0.9654], ["O", 0.168, 0.3388, 0.9594], ["O", 0.806, 0.1329, 0.963], ["Si", 0.9844, 0.8367, 0.9498], ["O", 0.1089, 0.8214, 0.8048], ["Dy", 0.9883, 0.9838, 0.721], ["Si", 0.6221, 0.2231, 0.8781], ["O", 0.113, 0.0534, 0.8866], ["O", 0.6995, 0.3328, 0.9604], ["O", 0.0316, 0.5409, 0.6453], ["O", 0.4907, 0.4684, 0.6434], ["Dy", 0.5203, 0.8505, 0.8833], ["O", 0.5469, 0.5181, 0.7564], ["Dy", 0.9067, 0.3413, 0.937], ["Dy", 0.3766, 0.3191, 0.7348], ["Dy", 0.6753, 0.9642, 0.7397], ["O", 0.4726, 0.8256, 0.8364], ["O", 0.153, 0.1368, 0.8244], ["Si", 0.6657, 0.9963, 0.9496], ["O", 0.0235, 0.7283, 0.8639], ["O", 0.7021, 0.625, 0.8457], ["O", 0.9253, 0.8103, 0.917], ["Dy", 0.239, 0.0584, 0.7926], ["O", 0.8436, 0.6517, 0.7858], ["O", 0.2285, 0.274, 0.7733], ["O", 0.3466, 0.0173, 0.8308], ["O", 0.5238, 0.516, 0.9594], ["Dy", 0.1418, 0.1672, 0.9283], ["O", 0.3518, 0.3425, 0.9084], ["O", 0.1695, 0.2244, 0.7142], ["O", 0.894, 0.8694, 0.8179], ["O", 0.1721, 0.8135, 0.6404], ["O", 0.1384, 0.3292, 0.6454], ["Dy", 0.9532, 0.1001, 0.7987], ["O", 0.4256, 0.5091, 0.6976], ["Dy", 0.6295, 0.6384, 0.6704], ["O", 0.6735, 0.9986, 0.9152], ["O", 0.5267, 0.9947, 0.9612], ["Dy", 0.6531, 0.789, 0.821], ["Dy", 0.347, 0.5052, 0.9363], ["O", 0.4219, 0.2178, 0.6956], ["Dy", 0.5601, 0.0398, 0.8156], ["O", 0.7362, 0.0073, 0.8082], ["Dy", 0.3008, 0.1516, 0.8618], ["Dy", 0.9707, 0.7211, 0.6813], ["Dy", 0.2177, 0.761, 0.8435], ["Dy", 0.3081, 0.0069, 0.6722], ["O", 0.7657, 0.289, 0.8972], ["O", 0.6017, 0.7762, 0.7685], ["O", 0.3024, 0.7843, 0.8894], ["Dy", 0.5318, 0.4959, 0.8753], ["O", 0.332, 0.5629, 0.7524], ["O", 0.7788, 0.9135, 0.7038], ["O", 0.4915, 0.0108, 0.6476], ["O", 0.163, 0.5334, 0.8321], ["O", 0.1249, 0.8304, 0.9584], ["Si", 0.1829, 0.6804, 0.6535], ["Dy", 0.5227, 0.3097, 0.9355], ["Dy", 0.941, 0.8683, 0.8668], ["O", 0.8396, 0.1284, 0.6436], ["O", 0.6701, 0.8548, 0.9611], ["Dy", 0.2577, 0.3877, 0.8144], ["O", 0.3292, 0.1824, 0.9588], ["O", 0.9743, 0.261, 0.8417], ["Dy", 0.7135, 0.471, 0.8165], ["O", 0.4792, 0.173, 0.8958], ["O", 0.8307, 0.6971, 0.6454], ["O", 0.4032, 0.1599, 0.7593], ["O", 0.7556, 0.9029, 0.8673], ["O", 0.4596, 0.5781, 0.8036], ["Dy", 0.3251, 0.6355, 0.7072], ["O", 0.6402, 0.3533, 0.8584], ["Dy", 0.7559, 0.5734, 0.7408], ["O", 0.314, 0.664, 0.6446], ["O", 0.388, 0.3596, 0.8444], ["O", 0.0188, 0.5231, 0.9066], ["Dy", 0.8462, 0.1313, 0.8782]]}, "structure_after_r2scan": {"lattice_angstrom": [[9.567, 5.524, 0.0], [-9.567, 5.524, 0.0], [0.0, 0.0, 46.401]], "sites_fractional": [["Ga", 0.9994, 0.5038, 0.604], ["Ga", 0.1693, 0.8336, 0.601], ["Ga", 0.0002, 0.001, 0.5983], ["Ga", 0.1611, 0.3338, 0.6059], ["Ga", 0.3376, 0.6653, 0.6043], ["Ga", 0.3334, 0.1655, 0.604], ["Ga", 0.4998, 0.4923, 0.6044], ["Ga", 0.6622, 0.8262, 0.6054], ["Ga", 0.4998, 0.0016, 0.6076], ["Ga", 0.6772, 0.3326, 0.608], ["Ga", 0.8313, 0.6686, 0.6066], ["Ga", 0.8306, 0.1602, 0.6051], ["N", 0.169, 0.6647, 0.5897], ["N", 0.3355, 0.0004, 0.5903], ["N", 0.1659, 0.1699, 0.5903], ["N", 0.3325, 0.4964, 0.5913], ["N", 0.4997, 0.835, 0.5914], ["N", 0.5059, 0.3283, 0.5915], ["N", 0.6644, 0.6624, 0.5907], ["N", 0.8299, 0.9931, 0.5902], ["N", 0.6665, 0.1633, 0.5914], ["N", 0.835, 0.5051, 0.5915], ["N", 0.0004, 0.8333, 0.5906], ["N", 0.9955, 0.3337, 0.5914], ["Ga", 0.1671, 0.6654, 0.5482], ["Ga", 0.3355, 0.0009, 0.5487], ["Ga", 0.1681, 0.1689, 0.5481], ["Ga", 0.3335, 0.4997, 0.5492], ["Ga", 0.5, 0.8345, 0.5494], ["Ga", 0.5022, 0.333, 0.5495], ["Ga", 0.6664, 0.6662, 0.5491], ["Ga", 0.831, 0.999, 0.5482], ["Ga", 0.6659, 0.1664, 0.5497], ["Ga", 0.8327, 0.5002, 0.5494], ["Ga", 0.9991, 0.8316, 0.548], ["Ga", 0.9992, 0.3334, 0.5492], ["N", 0.0, 0.5, 0.5349], ["N", 0.1667, 0.8333, 0.5349], ["N", 0.0, 0.0, 0.5349], ["N", 0.1667, 0.3333, 0.5349], ["N", 0.3333, 0.6667, 0.5349], ["N", 0.3333, 0.1667, 0.5349], ["N", 0.5, 0.5, 0.5349], ["N", 0.6667, 0.8333, 0.5349], ["N", 0.5, 0.0, 0.5349], ["N", 0.6667, 0.3333, 0.5349], ["N", 0.8333, 0.6667, 0.5349], ["N", 0.8333, 0.1667, 0.5349], ["Ga", 0.0, 0.5, 0.4927], ["Ga", 0.1667, 0.8333, 0.4927], ["Ga", 0.0, 0.0, 0.4927], ["Ga", 0.1667, 0.3333, 0.4927], ["Ga", 0.3333, 0.6667, 0.4927], ["Ga", 0.3333, 0.1667, 0.4927], ["Ga", 0.5, 0.5, 0.4927], ["Ga", 0.6667, 0.8333, 0.4927], ["Ga", 0.5, 0.0, 0.4927], ["Ga", 0.6667, 0.3333, 0.4927], ["Ga", 0.8333, 0.6667, 0.4927], ["Ga", 0.8333, 0.1667, 0.4927], ["N", 0.1667, 0.6667, 0.4789], ["N", 0.3333, 1.0, 0.4789], ["N", 0.1667, 0.1667, 0.4789], ["N", 0.3333, 0.5, 0.4789], ["N", 0.5, 0.8333, 0.4789], ["N", 0.5, 0.3333, 0.4789], ["N", 0.6667, 0.6667, 0.4789], ["N", 0.8333, 1.0, 0.4789], ["N", 0.6667, 0.1667, 0.4789], ["N", 0.8333, 0.5, 0.4789], ["N", 0.0, 0.8333, 0.4789], ["N", 1.0, 0.3333, 0.4789], ["Ga", 0.1667, 0.6667, 0.4368], ["Ga", 0.3333, 1.0, 0.4368], ["Ga", 0.1667, 0.1667, 0.4368], ["Ga", 0.3333, 0.5, 0.4368], ["Ga", 0.5, 0.8333, 0.4368], ["Ga", 0.5, 0.3333, 0.4368], ["Ga", 0.6667, 0.6667, 0.4368], ["Ga", 0.8333, 1.0, 0.4368], ["Ga", 0.6667, 0.1667, 0.4368], ["Ga", 0.8333, 0.5, 0.4368], ["Ga", 0.0, 0.8333, 0.4368], ["Ga", 1.0, 0.3333, 0.4368], ["N", 0.0, 0.5, 0.423], ["N", 0.1667, 0.8333, 0.423], ["N", 0.0, 0.0, 0.423], ["N", 0.1667, 0.3333, 0.423], ["N", 0.3333, 0.6667, 0.423], ["N", 0.3333, 0.1667, 0.423], ["N", 0.5, 0.5, 0.423], ["N", 0.6667, 0.8333, 0.423], ["N", 0.5, 0.0, 0.423], ["N", 0.6667, 0.3333, 0.423], ["N", 0.8333, 0.6667, 0.423], ["N", 0.8333, 0.1667, 0.423], ["Ga", 0.0, 0.5, 0.3808], ["Ga", 0.1667, 0.8333, 0.3808], ["Ga", 0.0, 0.0, 0.3808], ["Ga", 0.1667, 0.3333, 0.3808], ["Ga", 0.3333, 0.6667, 0.3808], ["Ga", 0.3333, 0.1667, 0.3808], ["Ga", 0.5, 0.5, 0.3808], ["Ga", 0.6667, 0.8333, 0.3808], ["Ga", 0.5, 0.0, 0.3808], ["Ga", 0.6667, 0.3333, 0.3808], ["Ga", 0.8333, 0.6667, 0.3808], ["Ga", 0.8333, 0.1667, 0.3808], ["N", 0.1667, 0.6667, 0.367], ["N", 0.3333, 1.0, 0.367], ["N", 0.1667, 0.1667, 0.367], ["N", 0.3333, 0.5, 0.367], ["N", 0.5, 0.8333, 0.367], ["N", 0.5, 0.3333, 0.367], ["N", 0.6667, 0.6667, 0.367], ["N", 0.8333, 1.0, 0.367], ["N", 0.6667, 0.1667, 0.367], ["N", 0.8333, 0.5, 0.367], ["N", 0.0, 0.8333, 0.367], ["N", 1.0, 0.3333, 0.367], ["H", 0.3333, 1.0, 0.345], ["H", 0.1667, 0.1667, 0.345], ["H", 0.3333, 0.5, 0.345], ["H", 0.5, 0.8333, 0.345], ["H", 0.6667, 0.6667, 0.345], ["H", 0.6667, 0.1667, 0.345], ["H", 0.8333, 0.5, 0.345], ["H", 0.0, 0.8333, 0.345], ["H", 1.0, 0.3333, 0.345], ["Ga", 0.0038, 0.5062, 0.0003], ["Ga", 0.1642, 0.8351, 0.0002], ["Ga", 0.0014, 0.0033, 0.0018], ["Ga", 0.1658, 0.3351, 0.9985], ["Ga", 0.3327, 0.6706, 0.9975], ["Ga", 0.3317, 0.1691, 0.9975], ["Ga", 0.5023, 0.5011, 0.9995], ["Ga", 0.6658, 0.8338, 0.0015], ["Ga", 0.5011, 0.0011, 1.0], ["Ga", 0.6734, 0.3339, 0.9989], ["Ga", 0.8336, 0.6676, 0.0041], ["Ga", 0.83, 0.1639, 0.0024], ["N", 0.1707, 0.6735, 0.0138], ["N", 0.3328, 0.0018, 0.0121], ["N", 0.1676, 0.1701, 0.0136], ["N", 0.3345, 0.5032, 0.0123], ["N", 0.4982, 0.8324, 0.0139], ["N", 0.5028, 0.3342, 0.0124], ["N", 0.6649, 0.6674, 0.0145], ["N", 0.834, 0.9988, 0.0149], ["N", 0.6653, 0.1665, 0.015], ["N", 0.8351, 0.5016, 0.0146], ["N", 0.0024, 0.8371, 0.0153], ["N", 0.9989, 0.3338, 0.0134], ["Ga", 0.1679, 0.6679, 0.0557], ["Ga", 0.3334, 0.0007, 0.0551], ["Ga", 0.1676, 0.168, 0.0556], ["Ga", 0.3335, 0.5008, 0.055], ["Ga", 0.4988, 0.8327, 0.0557], ["Ga", 0.5005, 0.3332, 0.055], ["Ga", 0.6654, 0.6664, 0.0565], ["Ga", 0.8335, 0.9997, 0.0566], ["Ga", 0.666, 0.1668, 0.0563], ["Ga", 0.8333, 0.499, 0.0563], ["Ga", 0.0012, 0.8343, 0.0569], ["Ga", 0.0004, 0.3335, 0.0556], ["N", 0.0, 0.5, 0.0698], ["N", 0.1667, 0.8333, 0.0698], ["N", 0.0, 0.0, 0.0698], ["N", 0.1667, 0.3333, 0.0698], ["N", 0.3333, 0.6667, 0.0698], ["N", 0.3333, 0.1667, 0.0698], ["N", 0.5, 0.5, 0.0698], ["N", 0.6667, 0.8333, 0.0698], ["N", 0.5, 0.0, 0.0698], ["N", 0.6667, 0.3333, 0.0698], ["N", 0.8333, 0.6667, 0.0698], ["N", 0.8333, 0.1667, 0.0698], ["Ga", 0.0, 0.5, 0.1119], ["Ga", 0.1667, 0.8333, 0.1119], ["Ga", 0.0, 0.0, 0.1119], ["Ga", 0.1667, 0.3333, 0.1119], ["Ga", 0.3333, 0.6667, 0.1119], ["Ga", 0.3333, 0.1667, 0.1119], ["Ga", 0.5, 0.5, 0.1119], ["Ga", 0.6667, 0.8333, 0.1119], ["Ga", 0.5, 0.0, 0.1119], ["Ga", 0.6667, 0.3333, 0.1119], ["Ga", 0.8333, 0.6667, 0.1119], ["Ga", 0.8333, 0.1667, 0.1119], ["N", 0.1667, 0.6667, 0.1257], ["N", 0.3333, 1.0, 0.1257], ["N", 0.1667, 0.1667, 0.1257], ["N", 0.3333, 0.5, 0.1257], ["N", 0.5, 0.8333, 0.1257], ["N", 0.5, 0.3333, 0.1257], ["N", 0.6667, 0.6667, 0.1257], ["N", 0.8333, 1.0, 0.1257], ["N", 0.6667, 0.1667, 0.1257], ["N", 0.8333, 0.5, 0.1257], ["N", 0.0, 0.8333, 0.1257], ["N", 1.0, 0.3333, 0.1257], ["Ga", 0.1667, 0.6667, 0.1679], ["Ga", 0.3333, 1.0, 0.1679], ["Ga", 0.1667, 0.1667, 0.1679], ["Ga", 0.3333, 0.5, 0.1679], ["Ga", 0.5, 0.8333, 0.1679], ["Ga", 0.5, 0.3333, 0.1679], ["Ga", 0.6667, 0.6667, 0.1679], ["Ga", 0.8333, 1.0, 0.1679], ["Ga", 0.6667, 0.1667, 0.1679], ["Ga", 0.8333, 0.5, 0.1679], ["Ga", 0.0, 0.8333, 0.1679], ["Ga", 1.0, 0.3333, 0.1679], ["N", 0.0, 0.5, 0.1817], ["N", 0.1667, 0.8333, 0.1817], ["N", 0.0, 0.0, 0.1817], ["N", 0.1667, 0.3333, 0.1817], ["N", 0.3333, 0.6667, 0.1817], ["N", 0.3333, 0.1667, 0.1817], ["N", 0.5, 0.5, 0.1817], ["N", 0.6667, 0.8333, 0.1817], ["N", 0.5, 0.0, 0.1817], ["N", 0.6667, 0.3333, 0.1817], ["N", 0.8333, 0.6667, 0.1817], ["N", 0.8333, 0.1667, 0.1817], ["Ga", 0.0, 0.5, 0.2239], ["Ga", 0.1667, 0.8333, 0.2239], ["Ga", 0.0, 0.0, 0.2239], ["Ga", 0.1667, 0.3333, 0.2239], ["Ga", 0.3333, 0.6667, 0.2239], ["Ga", 0.3333, 0.1667, 0.2239], ["Ga", 0.5, 0.5, 0.2239], ["Ga", 0.6667, 0.8333, 0.2239], ["Ga", 0.5, 0.0, 0.2239], ["Ga", 0.6667, 0.3333, 0.2239], ["Ga", 0.8333, 0.6667, 0.2239], ["Ga", 0.8333, 0.1667, 0.2239], ["N", 0.1667, 0.6667, 0.2377], ["N", 0.3333, 1.0, 0.2377], ["N", 0.1667, 0.1667, 0.2377], ["N", 0.3333, 0.5, 0.2377], ["N", 0.5, 0.8333, 0.2377], ["N", 0.5, 0.3333, 0.2377], ["N", 0.6667, 0.6667, 0.2377], ["N", 0.8333, 1.0, 0.2377], ["N", 0.6667, 0.1667, 0.2377], ["N", 0.8333, 0.5, 0.2377], ["N", 0.0, 0.8333, 0.2377], ["N", 1.0, 0.3333, 0.2377], ["H", 0.3333, 1.0, 0.2597], ["H", 0.1667, 0.1667, 0.2597], ["H", 0.3333, 0.5, 0.2597], ["H", 0.5, 0.8333, 0.2597], ["H", 0.6667, 0.6667, 0.2597], ["H", 0.6667, 0.1667, 0.2597], ["H", 0.8333, 0.5, 0.2597], ["H", 0.0, 0.8333, 0.2597], ["H", 1.0, 0.3333, 0.2597], ["O", 0.6374, 0.8045, 0.6442], ["Dy", 0.8636, 0.523, 0.8793], ["O", 0.7388, 0.5308, 0.6946], ["Dy", 0.6498, 0.3042, 0.6876], ["O", 0.5846, 0.0695, 0.7648], ["Dy", 0.3003, 0.3154, 0.6695], ["O", 0.8945, 0.455, 0.8296], ["O", 0.7605, 0.1896, 0.6964], ["O", 0.0235, 0.5246, 0.962], ["O", 0.9162, 0.1104, 0.7517], ["O", 0.9269, 0.7576, 0.7245], ["O", 0.1021, 0.9443, 0.6859], ["Dy", 0.0912, 0.3239, 0.7438], ["O", 0.0253, 0.9459, 0.7714], ["O", 0.2978, 0.1467, 0.6422], ["O", 0.9845, 0.22, 0.9128], ["Dy", 0.1719, 0.695, 0.9294], ["Dy", 0.6642, 0.9808, 0.6711], ["O", 0.0327, 0.3502, 0.7919], ["O", 0.1871, 0.7175, 0.6875], ["O", 0.322, 0.6693, 0.9574], ["Si", 0.4889, 0.617, 0.7685], ["O", 0.1015, 0.4383, 0.7052], ["O", 0.5079, 0.8517, 0.7073], ["O", 0.5993, 0.2618, 0.797], ["Si", 0.0079, 0.4032, 0.8239], ["O", 0.6231, 0.0931, 0.8614], ["O", 0.0075, 0.9874, 0.9611], ["Dy", 0.691, 0.6936, 0.9312], ["O", 0.6811, 0.513, 0.9085], ["O", 0.5093, 0.6532, 0.9022], ["O", 0.6559, 0.332, 0.7409], ["O", 0.7386, 0.3388, 0.6449], ["Si", 0.9654, 0.8123, 0.7943], ["Si", 0.5665, 0.2057, 0.7635], ["Dy", 0.9541, 0.3239, 0.6682], ["O", 0.8439, 0.7069, 0.9652], ["O", 0.169, 0.3383, 0.9591], ["O", 0.8041, 0.1317, 0.9628], ["Si", 0.9812, 0.8357, 0.9498], ["O", 0.109, 0.8216, 0.8052], ["Dy", 0.9931, 0.9835, 0.7214], ["Si", 0.6198, 0.2214, 0.8779], ["O", 0.1056, 0.0546, 0.8854], ["O", 0.6955, 0.331, 0.96], ["O", 0.0336, 0.5402, 0.6453], ["O", 0.4915, 0.4686, 0.6434], ["Dy", 0.5176, 0.8485, 0.883], ["O", 0.5531, 0.5238, 0.7547], ["Dy", 0.901, 0.34, 0.9365], ["Dy", 0.3853, 0.319, 0.7343], ["Dy", 0.6811, 0.966, 0.7394], ["O", 0.4713, 0.8243, 0.8361], ["O", 0.1559, 0.1436, 0.8235], ["Si", 0.6641, 0.9946, 0.9495], ["O", 0.0239, 0.7274, 0.8643], ["O", 0.7098, 0.6259, 0.8468], ["O", 0.9235, 0.8103, 0.917], ["Dy", 0.2405, 0.0595, 0.7926], ["O", 0.8434, 0.6537, 0.7858], ["O", 0.2407, 0.2808, 0.7722], ["O", 0.3444, 0.0176, 0.8311], ["O", 0.5202, 0.5156, 0.9587], ["Dy", 0.1379, 0.1662, 0.9276], ["O", 0.3477, 0.3397, 0.9076], ["O", 0.1768, 0.2241, 0.7139], ["O", 0.8955, 0.8719, 0.8181], ["O", 0.1738, 0.8133, 0.6407], ["O", 0.1403, 0.3286, 0.6451], ["Dy", 0.9532, 0.1019, 0.799], ["O", 0.4278, 0.5081, 0.6976], ["Dy", 0.631, 0.6367, 0.6706], ["O", 0.6717, 0.996, 0.9151], ["O", 0.5253, 0.9937, 0.961], ["Dy", 0.6549, 0.7906, 0.8215], ["Dy", 0.3438, 0.5048, 0.9353], ["O", 0.4256, 0.2176, 0.6948], ["Dy", 0.5587, 0.0381, 0.8156], ["O", 0.7364, 0.0081, 0.809], ["Dy", 0.2975, 0.153, 0.8613], ["Dy", 0.973, 0.7216, 0.6812], ["Dy", 0.2163, 0.7599, 0.8434], ["Dy", 0.3121, 0.0081, 0.6723], ["O", 0.7634, 0.2865, 0.8969], ["O", 0.6099, 0.7813, 0.7684], ["O", 0.2991, 0.7781, 0.8891], ["Dy", 0.5318, 0.4956, 0.8749], ["O", 0.3401, 0.5721, 0.7526], ["O", 0.7876, 0.9202, 0.7033], ["O", 0.4941, 0.0103, 0.6475], ["O", 0.1645, 0.5319, 0.8321], ["O", 0.1215, 0.8285, 0.9583], ["Si", 0.1846, 0.6801, 0.6538], ["Dy", 0.519, 0.3091, 0.9349], ["Dy", 0.9368, 0.8638, 0.8668], ["O", 0.8418, 0.1301, 0.6431], ["O", 0.668, 0.8528, 0.961], ["Dy", 0.2641, 0.3917, 0.8131], ["O", 0.3269, 0.1807, 0.9585], ["O", 0.9656, 0.2592, 0.8418], ["Dy", 0.7116, 0.4707, 0.8161], ["O", 0.4767, 0.1747, 0.8953], ["O", 0.8324, 0.6956, 0.6453], ["O", 0.4008, 0.1515, 0.7583], ["O", 0.7502, 0.8974, 0.8671], ["O", 0.47, 0.5793, 0.803], ["Dy", 0.3291, 0.6353, 0.7074], ["O", 0.6414, 0.3521, 0.8578], ["Dy", 0.7608, 0.5718, 0.7408], ["O", 0.3156, 0.6642, 0.6446], ["O", 0.393, 0.3602, 0.8431], ["O", 0.0154, 0.5208, 0.9062], ["Dy", 0.8431, 0.1272, 0.8781]]}, "definitions": "The barrier for holes is the channel's valence edge less the insulator's, and that for electrons is the insulator's conduction edge less the channel's. By our own rule, the glass's valence edge passes over one filled level for every 20 anions, which in oxides usually puts it 0.2 to 0.7 eV under the highest, and with nitrogen can put it further. Its conduction edge passes over up to as many empty levels that are spread over fewer than ten atoms.", "run_times": ["r²SCAN and HSE06 on the channel's crystal in our DFT code (4 atoms): 11 s on 16 vCPUs (Intel Xeon).", "melt, quench and vibrations of the glass with PET-MAD, 6 runs (104 atoms): 2,718 to 3,386 s each on 4 vCPUs (AMD EPYC).", "r²SCAN relaxation of the glass in our DFT code, 6 runs (104 atoms): 102 to 587 s each on 16 vCPUs (AMD EPYC, Intel Xeon).", "levels of the glass in our DFT code, once with HSE06 and twice with dielectric-dependent PBE0, 6 runs (104 atoms): 257 to 673 s each on 16 vCPUs (AMD EPYC, Intel Xeon).", "melt and quench of the insulator on the channel with PET-MAD, 10 runs (281 atoms): 924 to 1,622 s each on 16 vCPUs (AMD EPYC, Intel Xeon).", "r²SCAN relaxation of the stack in our DFT code, 10 runs (371 atoms): 361 to 943 s each on 16 vCPUs (AMD EPYC, Intel Xeon)."]}